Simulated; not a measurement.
{"formula": "ZnNiVO4", "space_group": "Imma", "property": "magnetic ground state among collinear orders", "method": {"name": "r²SCAN+U (U = 2.4 eV on Ni and 1 eV on V)", "program": "dft", "known_error": "On oxides and halides with a U in our tests, it told rightly whether a magnet has a net moment or is an antiferromagnet in 158 of 184, missed measured ordered moments by 0.3 μB on average, and gave an order to 10 of 11 that really have none. Its competing phases and elements may have used any of our builds. Put on one zero, their energies agreed within 0.13 meV per atom in nine of ten, but about one magnetic run in fifty ended in another state."}, "notes": ["The moments are spins alone, and a site's is that within a sphere whose radius is about 0.4 of its atom's shortest bond.", "A label such as O2 counts that element's sites, in the structure's order.", "In our tests on oxides, the gap in r²SCAN with a U missed measured ones by 0.5 eV on average, and was about as often too wide as too narrow."], "caution": "Some of these results are doubtful; see the notes after them.", "structure": {"cell": {"a": 5.912, "b": 5.967, "c": 8.238}, "sites": [["Zn", "4e", 0, 0.25, 0.6306], ["Ni", "4c", 0.25, 0.25, 0.25], ["V", "4a", 0, 0, 0], ["O", "8h", 0, 0.0138, 0.2269], ["O", "8i", 0.2223, 0.25, 0.9986]], "relaxed_in": "r²SCAN+U (U = 2.4 eV on Ni and 1 eV on V)", "starting_structure": "a calculated one from the Alexandria database"}, "values": {"magnetic_order": "ferromagnetic", "kind_of_order_is_decided_in_this_method": true, "net_moment_μB_per_formula_unit": 3.0, "magnetisation_T": 0.48, "site_moments_μB": {"Ni": 1.66, "V": 0.85, "O2": 0.06}, "list_of_orders": [{"order": "parallel spins", "energy_meV_per_magnetic_atom": 0}, {"order": "spins opposed in 1/4 of the Ni–V pairs at 2.94 Å, none of the Ni–Ni pairs at 2.96 Å and half of the V–V pairs at 2.98 Å", "energy_meV_per_magnetic_atom": 2.2}, {"order": "spins opposed in 1/4 of the Ni–V pairs at 2.94 Å, half of the Ni–Ni pairs at 2.96 Å and half of the V–V pairs at 2.98 Å", "energy_meV_per_magnetic_atom": 3.2}, {"order": "Ni opposed to V (spins opposed in all of the Ni–V pairs at 2.94 Å, none of the Ni–Ni pairs at 2.96 Å and none of the V–V pairs at 2.98 Å)", "energy_meV_per_magnetic_atom": 15.4}]}, "ground_state": {"method": "r²SCAN+U", "program": "dft", "energy_above_hull_meV_per_atom": 0}, "notes_on_the_results": {"notes": ["By their coarse meshes of k-points, the list's energies can be several meV off.", "This is the lowest state found from 13 collinear starts. The list's distances and energies, per Ni or V atom, are from rougher runs with fewer k-points, on the structure relaxed from parallel spins. With the two compared states relaxed and with the full k-points, the best other state lies 1.1 meV per Ni or V atom higher. The list leaves out further states, from +3.8 up.", "The electrons with a U may settle in several states, and this is the lowest that a search found in this cell."]}}